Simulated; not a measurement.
{"formula": "K2PtTe2", "space_group": "Immm", "property": "orbital make-up of the electronic states", "method": {"name": "r²SCAN+rVV10, with Löwdin's projections of the states", "program": "our DFT code", "known_error": "In our tests on 61 crystals, our DFT code and VASP agreed within 0.05 eV on a centre and 1 point on a share nine times in ten, but another choice of orbitals often changes a share by 10 to 60% of itself, and typically moves a centre by 0.1 eV, or by 0.3 for an early metal's d and 0.7 for a metal's p."}, "notes": ["Our DFT code projects the states on free atoms' orbitals, made orthogonal by Löwdin's method, and our own script averages over energy, so counts and shares are approximate.", "A shell's centre is the mean energy of the middle 80% of its filled states, over all its element's atoms, and its marks are the means around their 10% and 90% points. Its count includes its share of the bonds, so a formally empty shell has one too.", "Energies are from the valence-band top, and states are counted down to −12 eV, or −17 for K 3p, Te 5s and Te 5p. A shell may have gaps between its marks, so its centre is a mean and needn't be a level. Weight in a distant band can pull a mark far out, and the centre too.", "The shares of the highest filled and the lowest empty state are means over any states that are degenerate with them. Those within 0.3 eV can differ, since a flatter band nearby can outweigh that state.", "The rest of the states lies in shells that aren't named, such as most elements' outer s, or in no orbital, as between the atoms. Most metals' empty p shells aren't projected on, so their neighbours' counts and shares take in part of that weight.", "These states are calculated without spin–orbit coupling, which would split Pt 5d and Te 5p.", "The remaining notes are on the crystal's structure and ground state.", "Without spin–orbit coupling, a narrow gap in r²SCAN+rVV10 of a compound of Sb, Te, Hg or Tl can be too wide as well as too narrow."], "values": {"filled_shells": {"K 3p": {"electrons_per_atom": 6.0, "centre_eV": -14.26, "lower_mark_eV": -14.4, "upper_mark_eV": -14.2}, "Pt 5d": {"electrons_per_atom": 9.1, "centre_eV": -2.49, "lower_mark_eV": -4.4, "upper_mark_eV": -0.8}, "Te 5s": {"electrons_per_atom": 1.8, "centre_eV": -10.85, "lower_mark_eV": -11.7, "upper_mark_eV": -8.4}, "Te 5p": {"electrons_per_atom": 4.7, "centre_eV": -2.27, "lower_mark_eV": -4.6, "upper_mark_eV": -0.5}}, "shares_within_0.3_eV_of_the_valence_band_top_percent": {"Te 5p": 61, "Pt 5d": 34, "the rest": 5}, "shares_within_0.3_eV_of_the_conduction_band_bottom_percent": {"Te 5p": 44, "Pt 5d": 32, "Te 5s": 9, "the rest": 15}, "shares_of_the_highest_filled_state_percent": {"Te 5p": 60, "Pt 5d": 38, "the rest": 2}, "shares_of_the_lowest_empty_state_percent": {"Te 5p": 39, "Pt 5d": 34, "Te 5s": 10, "the rest": 16}}, "structure": {"cell": {"a": 3.968, "b": 7.862, "c": 10.181}, "sites": [["K", "4i", 0, 0, 0.2946], ["Pt", "2b", 0, 0.5, 0.5], ["Te", "4g", 0, 0.2234, 0]], "relaxed_in": "r²SCAN+rVV10", "starting_structure": "a calculated one from the Materials Project"}, "ground_state": {"method": "r²SCAN+rVV10", "program": "our DFT code", "energy_above_hull_meV_per_atom": 0, "magnetic_order": "none"}, "notes_on_the_results": {"notes": ["The highest energy at which K 3p holds most of the states is −14.13 eV, and the next band begins 2.15 eV above that."]}, "run_times": {"this_property": ["Our DFT code, r²SCAN+rVV10 single point with density of states (5 atoms, 7×7×7 k-mesh, 16×16×16 k-mesh for the density of states): 22 s on 16 vCPUs (AMD EPYC)."]}}